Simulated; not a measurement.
{"molecule": "TaHCl3", "what": "How trichlorohydridotantalum ionises, takes up an electron and breaks into ions, in the gas", "formula": "HCl3Ta", "about": "Each species is calculated as one molecule in vacuum, in its lowest form found. Molecules are chosen to fill series, and some have never been made.", "series": ["The ions of MHCl3, in the gas", "The ions of TaCl3X, in the gas", "The ions of TaHₙCl3, in the gas", "The ions of TaH₄₋ₙClₙ, in the gas", "The ions of TaHClₙ, in the gas", "Ions by the loss of H from MHCl3, in the gas", "Ions by the loss of X from TaCl3X, in the gas", "Ions by the loss of H from TaH₄₋ₙClₙ, in the gas", "Ions by the loss of H from TaHClₙ, in the gas", "Ions by the loss of Cl from MHCl3, in the gas", "Ions by the loss of Cl from TaCl3X, in the gas", "Ions by the loss of Cl from TaHₙCl3, in the gas", "Ions by the loss of Cl from TaH₄₋ₙClₙ, in the gas", "Ions by the loss of Cl from TaHClₙ, in the gas"], "method": {"program": "PySCF 2.15.1, with density fitting. Our own code converges most of its orbitals, by direct minimisation, moves the atoms, and does some of its sums in a faster order.", "structures": "Relaxed in ωB97X-D3(BJ) and def2-TZVP (def2-SVP on C and H past 12 atoms), with core potentials beyond Kr, and with diffuse s and p functions for an anion. Differences of its forces gave the harmonic vibrations. Hirshfeld's charges and spins rest on spherical, spin-restricted Hartree–Fock atoms in their ground configurations, with fractional fillings.", "search": "A neutral's shapes, conformers and spins were searched with the learned potential OrbMol-v2, and then with DFT. Each ion was relaxed in its likely spins, first in def2-SVP, from the neutral's structure, from forms that the potential proposed and, with up to 8 atoms, from stretched and bent ones. It's the lowest form that any start reached, even if its bonds changed. Other isomers weren't searched for, and may lie lower.", "energies": "Differences of single points on those structures, with all electrons and scalar relativity (X2C), in x2c-TZVPPall with diffuse s, p and d functions (on H, x2c-TZVPall with a diffuse s). Each electronic state is the lowest found in ωB97X-D3(BJ), and the other methods start from it. Open shells are unrestricted, and so is a singlet where that was found to lower it. The main method is ωB97M-V, whose VV10 term is added after convergence, and B2GP-PLYP is a double hybrid. Each species has the spin that is lowest in ωB97M-V, unless all three other functionals put another lower. PBE0, and r²SCAN more so, tend to spread a hole or an extra electron too widely, which makes such ions too stable. An anion counts only if it holds its electron, in ωB97M-V and at its own structure, since the energy of one that doesn't depends on the basis.", "CCSD(T)": "On BHandHLYP's determinant of the same state, in x2c-QZVPPall with diffuse s to f functions (on H, x2c-TZVPPall with diffuse s and p). The empty orbitals are cut to the natural ones with fillings over about 10⁻⁴, and MP2 adds the rest. The valence is correlated, with the outer core of groups 1 to 12 and the filled d shell of groups 13 and 14. It isn't extrapolated to a complete basis.", "shared_terms": "Every method's value includes the same spin–orbit shift, from two-component X2C with Boettger's screening, in a split-valence basis, with 30% exact and 70% non-collinear Slater exchange, whose spin part is scaled where a transition metal's spin would otherwise change. In tests that scaling itself lowered a state by up to 0.14 eV (2% of an ionisation energy), and which states had it isn't recorded. The shift can also miss much of a degenerate level's lowering, which matters most in small radicals of heavy metals. Adiabatic values and thresholds are for 0 K, with the same unscaled zero-point energies. Vertical ones have none. An affinity is positive where the anion lies below the neutral.", "neutrals_whose_search_was_refined_in_PBE0-D3(BJ)_in_dft": ["TaHCl3", "TaCl3"]}, "checks_against_measurements": ["On 24 measured vertical ionisation energies of transition metals' compounds (d⁰ and d¹⁰ halides and oxides, metallocenes and two carbonyls), ωB97M-V is off by a mean of 0.22 eV (2.3%), which passes the limit of 5% that was set beforehand, as do its trends. It had no case like this one, so this counts as unchecked.", "On 23 measured adiabatic ionisation energies of transition metals' compounds (small oxides, carbonyls, Cp compounds and three monofluorides), ωB97M-V is off by a mean of 0.22 eV (2.9%), which passes the limit of 5% that was set beforehand, as do its trends. It had no case like this one, so this counts as unchecked.", "On 36 measured adiabatic electron affinities of transition metals' compounds (mostly oxides and carbonyls, with only two halides), ωB97M-V is off by a mean of 0.20 eV (9.8%), which passes the limit of 12% that was set beforehand, as do its trends. It had no case like this one, so this counts as unchecked.", "On 14 measured vertical detachment energies (two thirds of them of metal halides' closed-shell anions), ωB97M-V is off by a mean of 0.13 eV (2.7%), but that is too few to judge. It gave no value for 1 more. Its mean signed error is -2.0%, and its largest is 0.22 eV. Its differences between related molecules are 17% off, and 5 of the 5 that are clearly not zero have the right sign. The other methods' mean errors are PBE0-D3(BJ) 11.1% on 14, r²SCAN-D4 15.0% on 14, B2GP-PLYP-D3(BJ) 5.4% on 14, CCSD(T) 1.2% on 14.", "On 16 measured thresholds of dissociative ionisation (of halomethanes, three hydrides and three carbonyls), ωB97M-V is off by a mean of 0.25 eV (2.1%), which passes the limit of 3% that was set beforehand, as do its trends. It had no case like this one, so this counts as unchecked.", "Vertical affinities and the other thresholds have no check of their own."], "check_of_the_search": "120 of these molecules, of up to 25 atoms, were drawn at random and calculated again from other starts, with twice the search. Of 63 main-group ones, 59 kept their ionisation energies and adiabatic affinity within 0.05 eV (about 0.5% of an ionisation energy), and in 1 a value changed by over 0.2 eV or only one search found the ion. Of 57 with a transition metal, 54 kept their ionisation energies and adiabatic affinity within 0.05 eV (about 0.5% of an ionisation energy), and in none a value changed by over 0.2 eV or only one search found the ion.", "check_in_a_second_code": "Psi4 1.11 repeated ωB97M-V's single points for 56 small molecules drawn at random, from its own first guess and with no search for the electronic state. Of 99 adiabatic ionisation energies and affinities, 88 agree within 0.02 eV (about 0.2% of an ionisation energy, or 1% of an affinity), and 9 differ by over 0.1 eV. In 8 of those Psi4's total energies are the higher, as they would be if it stopped in a higher state. The median difference is 0.3 meV. ", "doubts": ["Some of these results are doubtful; see the notes after them."], "ionisation": {"vertical_ionisation_energy": {"eV": {"ωB97M-V": 7.84, "PBE0-D3(BJ)": 7.75, "r²SCAN-D4": 7.64, "B2GP-PLYP-D3(BJ)": 7.62, "CCSD(T)": 7.67}, "agreement": "They agree on its sign, and span 0.22 eV (3% of ωB97M-V's).", "of_which_eV": {"spin–orbit": 0.04}}, "adiabatic_ionisation_energy": {"eV": {"ωB97M-V": 7.44, "PBE0-D3(BJ)": 7.35, "r²SCAN-D4": 7.27, "B2GP-PLYP-D3(BJ)": 7.26, "CCSD(T)": 7.34}, "agreement": "They agree on its sign, and span 0.18 eV (2% of ωB97M-V's).", "of_which_eV": {"zero-point": 0.04, "spin–orbit": 0.02}}, "the_ion's_relaxation_from_the_neutral's_structure_in_ωB97M-V_eV": -0.42, "the_orbital_that_is_emptied_in_ωB97M-V": {"percent_on": {"Ta 5d": 75, "Cl 3p": 18, "beyond the free atoms' filled and partly filled shells": 5}, "rms_radius_Å": 1.6, "without_that_electron_it_is_a": "singlet"}}, "attachment": {"vertical_electron_affinity": {"eV": {"ωB97M-V": 1.42, "PBE0-D3(BJ)": 1.4, "r²SCAN-D4": 1.34, "B2GP-PLYP-D3(BJ)": 1.29, "CCSD(T)": 1.35}, "agreement": "They agree on its sign, and span 0.13 eV (9% of ωB97M-V's).", "of_which_eV": {"spin–orbit": 0.01}}, "adiabatic_electron_affinity": {"eV": {"ωB97M-V": 1.72, "PBE0-D3(BJ)": 1.63, "r²SCAN-D4": 1.57, "B2GP-PLYP-D3(BJ)": 1.57, "CCSD(T)": 1.65}, "agreement": "They agree on its sign, and span 0.15 eV (9% of ωB97M-V's).", "of_which_eV": {"zero-point": 0.05, "spin–orbit": 0.0}}, "anion's_vertical_detachment_energy": {"eV": {"ωB97M-V": 2.09, "PBE0-D3(BJ)": 2.04, "r²SCAN-D4": 1.99, "B2GP-PLYP-D3(BJ)": 1.94, "CCSD(T)": 2.0}, "agreement": "They agree on its sign, and span 0.15 eV (7% of ωB97M-V's).", "of_which_eV": {"spin–orbit": -0.03}}, "the_ion's_relaxation_from_the_neutral's_structure_in_ωB97M-V_eV": -0.27, "the_extra_electron's_orbital_in_the_relaxed_anion_in_ωB97M-V": {"percent_on": {"Ta 5d": 80, "Cl 3p": 15, "beyond the free atoms' filled and partly filled shells": 5}, "rms_radius_Å": 1.6, "without_that_electron_it_is_a": "doublet"}}, "breaking": {"a_threshold_is": "The least energy that an electron has to bring, for two parts at rest in their lowest forms. An ion can appear later than that, since no barrier or rate of breaking is calculated, and attachment happens only at the molecule's resonances, which aren't calculated either. A negative threshold means that the step gives out energy. To break a bond into neutrals or an ion pair, an electron usually has to excite the molecule first, which can take several eV more than the energy given. Only the breaks that are listed were calculated, and another, such as one within a ligand or the loss of H2 or HX, may need less.", "breaks": [{"parts": [{"species": "TaCl3", "name": "tantalum trichloride", "spins": {"TaCl3": "singlet", "TaCl3⁺": "doublet", "TaCl3⁻": "quartet"}, "in_ωB97M-V_eV": {"adiabatic ionisation energy": 7.69, "adiabatic electron affinity": 1.27}}, {"species": "H", "name": "hydrogen atom", "spins": {"H": "doublet", "H⁺": "singlet", "H⁻": "singlet"}, "in_ωB97M-V_eV": {"adiabatic ionisation energy": 13.45, "adiabatic electron affinity": 0.76}}], "thresholds": [{"bond dissociation energy at 0 K": "TaHCl3 → TaCl3 + H", "eV": {"ωB97M-V": 2.79, "PBE0-D3(BJ)": 2.8, "r²SCAN-D4": 2.81, "B2GP-PLYP-D3(BJ)": 2.78, "CCSD(T)": 2.79}, "agreement": "They agree on its sign, and span 0.03 eV (1% of ωB97M-V's).", "of_which_eV": {"zero-point": -0.19, "spin–orbit": -0.14}}, {"dissociative ionisation": "e⁻ + TaHCl3 → TaCl3⁺ + H + 2 e⁻", "eV": {"ωB97M-V": 10.48, "PBE0-D3(BJ)": 10.31, "r²SCAN-D4": 10.29, "B2GP-PLYP-D3(BJ)": 10.28, "CCSD(T)": 10.38}, "agreement": "They agree on its sign, and span 0.20 eV (2% of ωB97M-V's).", "of_which_eV": {"zero-point": -0.17, "spin–orbit": 0.01}, "dissociation_energy_of_TaHCl3⁺_into_these_in_ωB97M-V_eV": 3.04}, {"dissociative ionisation": "e⁻ + TaHCl3 → TaCl3 + H⁺ + 2 e⁻", "eV": {"ωB97M-V": 16.24, "PBE0-D3(BJ)": 16.43, "r²SCAN-D4": 16.41, "B2GP-PLYP-D3(BJ)": 16.36, "CCSD(T)": 16.39}, "agreement": "They agree on its sign, and span 0.19 eV (1% of ωB97M-V's).", "of_which_eV": {"zero-point": -0.19, "spin–orbit": -0.14}, "dissociation_energy_of_TaHCl3⁺_into_these_in_ωB97M-V_eV": 8.8}, {"dissociative attachment": "e⁻ + TaHCl3 → TaCl3⁻ + H", "eV": {"ωB97M-V": 1.52, "PBE0-D3(BJ)": 1.38, "r²SCAN-D4": 1.52, "B2GP-PLYP-D3(BJ)": 1.54, "CCSD(T)": 1.49}, "agreement": "They agree on its sign, and span 0.16 eV (11% of ωB97M-V's).", "of_which_eV": {"zero-point": -0.2, "spin–orbit": 0.02}, "dissociation_energy_of_TaHCl3⁻_into_these_in_ωB97M-V_eV": 3.24}, {"dissociative attachment": "e⁻ + TaHCl3 → TaCl3 + H⁻", "eV": {"ωB97M-V": 2.02, "PBE0-D3(BJ)": 2.21, "r²SCAN-D4": 2.13, "B2GP-PLYP-D3(BJ)": 2.27, "CCSD(T)": 2.07}, "agreement": "They agree on its sign, and span 0.25 eV (12% of ωB97M-V's).", "of_which_eV": {"zero-point": -0.19, "spin–orbit": -0.14}, "dissociation_energy_of_TaHCl3⁻_into_these_in_ωB97M-V_eV": 3.74}, {"ion pair": "e⁻ + TaHCl3 → TaCl3⁺ + H⁻ + e⁻", "eV": {"ωB97M-V": 9.72, "PBE0-D3(BJ)": 9.73, "r²SCAN-D4": 9.62, "B2GP-PLYP-D3(BJ)": 9.78, "CCSD(T)": 9.66}, "agreement": "They agree on its sign, and span 0.16 eV (2% of ωB97M-V's).", "of_which_eV": {"zero-point": -0.17, "spin–orbit": 0.01}}]}, {"parts": [{"species": "TaHCl2", "name": "dichlorohydridotantalum", "spins": {"TaHCl2": "triplet", "TaHCl2⁺": "doublet", "TaHCl2⁻": "quartet"}, "in_ωB97M-V_eV": {"adiabatic ionisation energy": 7.83, "adiabatic electron affinity": 1.09}}, {"species": "Cl", "name": "chlorine atom", "spins": {"Cl": "doublet", "Cl⁺": "triplet", "Cl⁻": "singlet"}, "in_ωB97M-V_eV": {"adiabatic ionisation energy": 12.99, "adiabatic electron affinity": 3.59}}], "thresholds": [{"bond dissociation energy at 0 K": "TaHCl3 → TaHCl2 + Cl", "eV": {"ωB97M-V": 4.6, "PBE0-D3(BJ)": 4.58, "r²SCAN-D4": 4.68, "B2GP-PLYP-D3(BJ)": 4.64, "CCSD(T)": 4.53}, "agreement": "They agree on its sign, and span 0.15 eV (3% of ωB97M-V's).", "of_which_eV": {"zero-point": -0.06, "spin–orbit": -0.03}}, {"dissociative ionisation": "e⁻ + TaHCl3 → TaHCl2⁺ + Cl + 2 e⁻", "eV": {"ωB97M-V": 12.43, "PBE0-D3(BJ)": 12.39, "r²SCAN-D4": 12.43, "B2GP-PLYP-D3(BJ)": 12.39, "CCSD(T)": 12.38}, "agreement": "They agree on its sign, and span 0.05 eV (0% of ωB97M-V's).", "of_which_eV": {"zero-point": -0.03, "spin–orbit": -0.05}, "dissociation_energy_of_TaHCl3⁺_into_these_in_ωB97M-V_eV": 4.99}, {"dissociative ionisation": "e⁻ + TaHCl3 → TaHCl2 + Cl⁺ + 2 e⁻", "eV": {"ωB97M-V": 17.58, "PBE0-D3(BJ)": 17.55, "r²SCAN-D4": 17.7, "B2GP-PLYP-D3(BJ)": 17.53, "CCSD(T)": 17.43}, "agreement": "They agree on its sign, and span 0.27 eV (2% of ωB97M-V's).", "of_which_eV": {"zero-point": -0.06, "spin–orbit": 0.0}, "dissociation_energy_of_TaHCl3⁺_into_these_in_ωB97M-V_eV": 10.14}, {"dissociative attachment": "e⁻ + TaHCl3 → TaHCl2⁻ + Cl", "eV": {"ωB97M-V": 3.5, "PBE0-D3(BJ)": 3.44, "r²SCAN-D4": 3.58, "B2GP-PLYP-D3(BJ)": 3.63, "CCSD(T)": 3.46}, "agreement": "They agree on its sign, and span 0.19 eV (5% of ωB97M-V's).", "of_which_eV": {"zero-point": -0.1, "spin–orbit": -0.01}, "dissociation_energy_of_TaHCl3⁻_into_these_in_ωB97M-V_eV": 5.23}, {"dissociative attachment": "e⁻ + TaHCl3 → TaHCl2 + Cl⁻", "eV": {"ωB97M-V": 1.01, "PBE0-D3(BJ)": 1.06, "r²SCAN-D4": 1.1, "B2GP-PLYP-D3(BJ)": 1.13, "CCSD(T)": 1.01}, "agreement": "They agree on its sign, and span 0.12 eV (12% of ωB97M-V's).", "of_which_eV": {"zero-point": -0.06, "spin–orbit": 0.01}, "dissociation_energy_of_TaHCl3⁻_into_these_in_ωB97M-V_eV": 2.73}, {"ion pair": "e⁻ + TaHCl3 → TaHCl2⁺ + Cl⁻ + e⁻", "eV": {"ωB97M-V": 8.84, "PBE0-D3(BJ)": 8.87, "r²SCAN-D4": 8.86, "B2GP-PLYP-D3(BJ)": 8.88, "CCSD(T)": 8.86}, "agreement": "They agree on its sign, and span 0.04 eV (0% of ωB97M-V's).", "of_which_eV": {"zero-point": -0.03, "spin–orbit": -0.01}}]}], "notes": ["In ωB97M-V the lowest dissociative ionisation here is e⁻ + TaHCl3 → TaCl3⁺ + H + 2 e⁻, at 10.48 eV. It's the lowest in the other methods too.", "In ωB97M-V the lowest dissociative attachment here is e⁻ + TaHCl3 → TaHCl2 + Cl⁻, at 1.01 eV. It's the lowest in the other methods too."]}, "structures": [{"species": "TaHCl3", "spin": "doublet", "⟨S²⟩_in_ωB97M-V": 0.75, "in_ωB97X-D3(BJ)": {"parts": [{"part": "Ta", "count": 1, "Hirshfeld_charge_e": 0.52, "Hirshfeld_spin": 0.83}, {"part": "H", "count": 1, "distances_Å": {"Ta–H": 1.742}, "Hirshfeld_charge_e": -0.12, "Hirshfeld_spin": 0.02}, {"part": "Cl", "count": 2, "distances_Å": {"Ta–Cl": 2.27}, "Hirshfeld_charge_e": -0.12, "Hirshfeld_spin": 0.04}, {"part": "Cl", "count": 1, "distances_Å": {"Ta–Cl": 2.284}, "Hirshfeld_charge_e": -0.16, "Hirshfeld_spin": 0.08}], "angles_degrees": {"Cl–Ta–Cl": [109, 129], "Cl–Ta–H": [98, 113]}, "zero_point_energy_eV": 0.273, "harmonic_wavenumbers_cm⁻¹": "85 87 93 365 405 406 417 577 1968", "atoms_Å": "Ta 0.000 0.000 0.000; H -0.021 1.519 -0.852; Cl -1.484 0.549 1.628; Cl 2.253 -0.233 0.148; Cl -0.847 -1.730 -1.227"}}, {"species": "TaHCl3⁺", "spin": "singlet", "starts_relaxed": {"by the learned potential": 26, "by DFT": 9}, "in_ωB97X-D3(BJ)": {"parts": [{"part": "Ta", "count": 1, "Hirshfeld_charge_e": 0.81}, {"part": "H", "count": 1, "distances_Å": {"Ta–H": 1.73}, "Hirshfeld_charge_e": -0.04}, {"part": "Cl", "count": 3, "distances_Å": {"Ta–Cl": 2.195}, "Hirshfeld_charge_e": 0.07}], "angles_degrees": {"Cl–Ta–Cl": [114], "Cl–Ta–H": [104]}, "zero_point_energy_eV": 0.311, "harmonic_wavenumbers_cm⁻¹": "92 114 116 472 472 473 608 609 2053", "atoms_Å": "Ta 0.000 0.000 0.000; H -0.197 1.494 -0.848; Cl -1.096 0.307 1.877; Cl 2.174 -0.191 0.240; Cl -0.900 -1.490 -1.337"}}, {"species": "TaHCl3⁻", "spin": "triplet", "⟨S²⟩_in_ωB97M-V": 2.01, "spins_relaxed": ["singlet", "triplet"], "electronic_energies_of_other_low_spins_over_this_one_eV": {"singlet": {"ωB97M-V": 0.29, "PBE0-D3(BJ)": 0.3, "r²SCAN-D4": 0.31, "B2GP-PLYP-D3(BJ)": 0.29, "note": "This is a mixture of spins (⟨S²⟩ is 1.00 in ωB97M-V), so the pure singlet's gap may differ much. It's probably about twice as large."}}, "starts_relaxed": {"by the learned potential": 44, "by DFT": 18}, "in_ωB97X-D3(BJ)": {"parts": [{"part": "Ta", "count": 1, "Hirshfeld_charge_e": 0.22, "Hirshfeld_spin": 1.66}, {"part": "H", "count": 1, "distances_Å": {"Ta–H": 1.788}, "Hirshfeld_charge_e": -0.2, "Hirshfeld_spin": 0.04}, {"part": "Cl", "count": 3, "distances_Å": {"Ta–Cl": 2.383}, "Hirshfeld_charge_e": -0.34, "Hirshfeld_spin": 0.1}], "angles_degrees": {"Cl–Ta–Cl": [113], "Cl–Ta–H": [105]}, "zero_point_energy_eV": 0.223, "harmonic_wavenumbers_cm⁻¹": "51 52 80 310 312 328 346 347 1767", "atoms_Å": "Ta 0.000 0.000 0.000; H -0.107 1.469 -1.014; Cl -1.321 0.461 1.929; Cl 2.318 -0.261 0.486; Cl -0.881 -1.760 -1.343"}}], "notes_on_the_results": {"doubts": ["The methods disagree on the spin of TaCl3: the triplet is lower in PBE0-D3(BJ), by up to 0.03 eV. The relaxed TaCl3 is taken as the singlet in every method.", "In ωB97M-V, TaCl3 is a mixture of spins (⟨S²⟩ is 0.43, against 0.00 for a pure singlet), and no energy is corrected for that.", "The doublet of TaCl3⁻ lies too close to its quartet to be sure of its spin.", "The doublet of TaHCl2⁻ lies too close to its quartet to be sure of its spin."]}, "run_times": ["ωB97X-D3(BJ) relaxations of a neutral species, with its vibrations, and its single points in four functionals and with spin–orbit coupling, and its ions at that structure, its Hartree–Fock orbitals and its dipole in small fields, in PySCF, 5 runs (1 to 5 atoms): 6 to 1,350 s each on 4 vCPUs (AMD EPYC).", "CCSD(T) in a quadruple-zeta basis, in PySCF, 12 runs (4 to 5 atoms): 127 to 1,594 s each on 16 vCPUs (AMD EPYC).", "search over the ions' shapes, conformers and spins, with the learned potential OrbMol-v2, 3 runs (4 to 5 atoms): 19 to 21 s each on 4 vCPUs (AMD EPYC, Intel Xeon).", "ωB97X-D3(BJ) relaxations of a cation, with its vibrations, and its single points in four functionals and with spin–orbit coupling, in PySCF, 5 runs (1 to 5 atoms): 4 to 685 s each on 4 vCPUs (AMD EPYC, Intel Xeon).", "ωB97X-D3(BJ) relaxations of an anion, with its vibrations, and its single points in four functionals and with spin–orbit coupling, in PySCF, 5 runs (1 to 5 atoms): 4 to 2,117 s each on 4 vCPUs (AMD EPYC, Intel Xeon).", "CCSD(T) in a quadruple-zeta basis, in PySCF, 6 runs (1 atoms): 4 to 10 s each on 4 vCPUs (AMD EPYC).", "search over shapes, conformers and spins, with the learned potential OrbMol-v2 (4 atoms): 13 s on 4 vCPUs (Intel Xeon).", "CCSD(T) in a quadruple-zeta basis, in PySCF, 6 runs (4 atoms): 273 to 518 s each on 8 vCPUs (AMD EPYC)."]}